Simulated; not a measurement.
{"material": "ZrO2 with Tb on 12.5% of the cation sites and compensating vacancies on 3.12% of the O sites, stress-free", "wanted": "its permittivity, stiffness and piezoelectric constants", "series": ["ZrO2 with 4 X on cation sites and 2 anion vacancies, in a cell of 32 formula units, stress-free: the element X changes", "Fluorite oxides with 4 Tb on cation sites and 2 anion vacancies, in a cell of 32 formula units, stress-free: the host changes", "ZrO2 with 2n Tb on cation sites and n anion vacancies, in a cell of 32 formula units, stress-free: the number n changes"], "method": "Plane-wave PAW DFT in our DFT code, at 0 K, in a neutral periodic cell of 32 formula units, Zr28Tb4O62, with a smooth cutoff centred at 570 eV (510 in HSE06). Structures were searched with the learned potential PET-MAD, and relaxed on the forces of r²SCAN+rVV10. The cations are in one fixed quasi-random arrangement. Vacancies and guest anions are on the lowest sites that a search of each stress-free phase found. The search for the tetragonal phase leans against forms in which Hf and Zr lose their eighth bond, so such a form can lie lower. The cell's edges are relaxed and its angles held, but for the monoclinic one. The 4f shell of Tb is held in the core. Values in r²SCAN, PBEsol, LDA and HSE06 are each relaxed again in that functional, on its own lattice. Gaps are between the last filled and the first empty level on four k-points that include Γ, after a search for lower electronic states. Optical permittivities and Born charges are by perturbation theory, on k-points that our DFT code refines. The ions' harmonic response, the stiffness and the Berry phases are by finite differences on the k-point (¼, ¼, ¼), and in HSE06 on those four points.", "definitions": "Permittivities are relative and at fixed strain, stiffnesses are at fixed field, and piezoelectric constants are the proper ones. All are those of one domain, with no part from moving walls, hopping defects or a change of phase. Axes 1, 2 and 3 are x, y and z, which lie along or near each cell's a, b and c. In the polar phase a is the long axis, and c points along the polarisation as counted from the fluorite structure. The tetragonal phase has a cell like the fluorite's, and its fourfold axis is that of its largest shift, which is usually a. d33f is along c, with the plane across it clamped. A mean is a third of the trace. The effective polar frequency is that at which one vibration with all the Born charges' strength would give the ions' part of the permittivity. The shifts are means along axis 3, for a field or a strain along it, and linearity is tested only there. Coordinations are Hoppe's effective ones.", "known_errors": ["Mean errors of r²SCAN+rVV10 against measurements at room temperature, with marks that were set beforehand: monoclinic and polar fluorites' static permittivity, 17% on 4 values (mark 25%); bulk yttria-stabilised zirconia's static permittivity, 21% on 4 values (mark 20%) and 44% on 1 change with doping, which misses; doped tetragonal and cubic films' static permittivity, 41% on 6 values (mark 25%), which misses; yttria-stabilised zirconia's optical permittivity, 9% on 1 value (mark 10%).", "For HfO2 and its alloys alone, the sizes were off by these amounts: static permittivity −31 to +145% (8 values).", "For ZrO2 and its alloys alone, the sizes were off by these amounts: static permittivity −11 to +27% (6 values); optical permittivity +9% (1 value).", "Laboratories differ by up to about half on these permittivities. Stiffnesses, piezoelectric constants, strained films and uncompensated vacancies weren't checked against measurements.", "Against denser k-meshes, in one or two doped cells, the semilocal permittivities, stiffnesses and e33 moved by 0.2% at most, and the shears' e by under 2%, but the one k-point splits tetragonal HfO2's two equal principal values by up to 6%.", "In 16 polar cells VASP, along our DFT code's patterns of shifts, differed on average by 2.9% in the ions' part of ε33, 3.7% in e33 and 0.6% in C33.", "In 3 doped hafnias, the standard deviation between two or three quasi-random arrangements was 0 to 2% in the monoclinic phase's mean static permittivity, 1 to 5% in the polar one's, 18 to 39% in the tetragonal one's and 7 to 43% in e33.", "In 5 doped zirconias, the standard deviation between two or three quasi-random arrangements was 0 to 1% in the monoclinic phase's mean static permittivity, 1 to 10% in the polar one's, 2 to 7% in the tetragonal one's and 3 to 32% in e33."], "doubts": ["Some of these results are doubtful; see the notes after them."], "phases": {"polar orthorhombic (Pca2₁)": {"mean_static_permittivity": {"r²SCAN+rVV10": 26.4, "r²SCAN": 26.7, "PBEsol": 27.3, "LDA": 29.4, "HSE06": 25.5}, "static_permittivity_11_22_33": {"r²SCAN+rVV10": [20.7, 25.8, 32.5], "r²SCAN": [21.3, 26.7, 32.0], "PBEsol": [21.9, 27.5, 32.4], "LDA": [20.7, 26.3, 41.1], "HSE06": [20.6, 25.7, 30.3]}, "mean_optical_permittivity": {"r²SCAN+rVV10": 4.88, "r²SCAN": 4.85, "PBEsol": 5.31, "LDA": 5.3, "HSE06": 4.52}, "e33_C_per_m2": {"r²SCAN+rVV10": -1.11, "r²SCAN": -0.91, "PBEsol": -1.03, "LDA": -1.02, "HSE06": -0.8}, "e31_C_per_m2": {"r²SCAN+rVV10": -0.2, "r²SCAN": -0.59, "PBEsol": -0.23, "LDA": 1.74, "HSE06": -0.73}, "e32_C_per_m2": {"r²SCAN+rVV10": -1.24, "r²SCAN": -1.18, "PBEsol": -1.11, "LDA": -1.02, "HSE06": -1.08}, "e15_C_per_m2": {"r²SCAN+rVV10": 0.04, "r²SCAN": -0.02, "PBEsol": 0.03, "LDA": 0.18, "HSE06": -0.05}, "e24_C_per_m2": {"r²SCAN+rVV10": 0.82, "r²SCAN": 0.8, "PBEsol": 0.84, "LDA": 0.97, "HSE06": 0.72}, "d33_pm_per_V": {"r²SCAN+rVV10": -2.3, "r²SCAN": -1.4, "PBEsol": -2.3, "LDA": -4.0, "HSE06": -1.0}, "d31_pm_per_V": {"r²SCAN+rVV10": 1.6, "r²SCAN": -0.2, "PBEsol": 1.4, "LDA": 9.6, "HSE06": -1.1}, "d32_pm_per_V": {"r²SCAN+rVV10": -3.2, "r²SCAN": -2.7, "PBEsol": -2.9, "LDA": -5.2, "HSE06": -2.2}, "d15_pm_per_V": {"r²SCAN+rVV10": 0.6, "r²SCAN": -0.3, "PBEsol": 0.4, "LDA": 2.8, "HSE06": -0.7}, "d24_pm_per_V": {"r²SCAN+rVV10": 11.9, "r²SCAN": 11.6, "PBEsol": 12.9, "LDA": 14.9, "HSE06": 10.0}, "d33f_pm_per_V": {"r²SCAN+rVV10": -2.95, "r²SCAN": -2.42, "PBEsol": -2.84, "LDA": -2.61, "HSE06": -2.08}, "C11_C22_C33_GPa": {"r²SCAN+rVV10": [336, 362, 374], "r²SCAN": [324, 358, 372], "PBEsol": [326, 349, 361], "LDA": [325, 374, 385], "HSE06": [322, 368, 382]}, "C23_C13_C12_GPa": {"r²SCAN+rVV10": [134, 120, 144], "r²SCAN": [131, 111, 134], "PBEsol": [131, 119, 140], "LDA": [144, 135, 156], "HSE06": [132, 106, 131]}, "C44_C55_C66_GPa": {"r²SCAN+rVV10": [70, 67, 98], "r²SCAN": [69, 63, 95], "PBEsol": [66, 64, 94], "LDA": [66, 66, 98], "HSE06": [72, 62, 95]}, "Hill_bulk_and_shear_moduli_GPa": {"r²SCAN+rVV10": [207, 89], "r²SCAN": [200, 88], "PBEsol": [201, 85], "LDA": [216, 87], "HSE06": [200, 90]}, "gap_eV": {"r²SCAN+rVV10": 3.9, "r²SCAN": 3.96, "PBEsol": 3.48, "LDA": 3.47, "HSE06": 5.09}, "lattice_constants_A": {"r²SCAN+rVV10": [5.29, 5.107, 5.161], "r²SCAN": [5.305, 5.118, 5.174], "PBEsol": [5.275, 5.096, 5.147], "LDA": [5.226, 5.061, 5.109], "HSE06": [5.291, 5.105, 5.16]}, "what_explains_them_in_r²SCAN+rVV10": {"volume_per_cation_site_A3": 34.86, "density_g_per_cm3": 6.226, "by_element": {"Tb": {"coordination": 6.9, "bond_A": 2.318, "bader_charge_e": 2.21, "mean_born_charge_e": 4.03, "shift_against_O_pm_per_MV_per_cm": 1.63, "shift_against_O_pm_per_percent_of_strain": -1.34}, "Zr": {"coordination": 6.5, "bond_A": 2.137, "bader_charge_e": 2.68, "mean_born_charge_e": 5.3, "shift_against_O_pm_per_MV_per_cm": 1.25, "shift_against_O_pm_per_percent_of_strain": -0.86}, "O": {"coordination": 3.3, "bond_A": 2.15, "bader_charge_e": -1.35, "mean_born_charge_e": -2.65}}, "largest_shear_stress_that_the_held_shape_leaves_GPa": 0.7, "anions'_mean_polar_shift_A": 0.241, "vacancies'_and_guest_anions'_sites": [{"what": "anion vacancy", "bonded_sites": ["Zr", "Zr", "Zr"], "nearest_dopant_A": 3.5, "nearest_vacancy_A": 7.0}, {"what": "anion vacancy", "bonded_sites": ["Zr", "Zr", "Zr"], "nearest_dopant_A": 4.4, "nearest_vacancy_A": 7.0}], "effective_polar_frequency_per_cm": 282, "ions'_part_of_the_permittivity_33": {"linear": 27.7, "between fields of ±1 MV/cm": 28.1}, "with_the_ions_clamped": {"e33_C_per_m2": 0.54, "C33_GPa": 412}, "ions'_part_of_e33_C_per_m2": {"linear": -1.65, "between strains of ±0.5%": -1.66}}}, "tetragonal (P4₂/nmc)": {"mean_static_permittivity": {"r²SCAN+rVV10": 35.8, "r²SCAN": 36.1, "PBEsol": 37.9, "LDA": 33.4, "HSE06": 34.5}, "static_permittivity's_principal_values": {"r²SCAN+rVV10": [28.4, 35.6, 43.3], "r²SCAN": [30.0, 35.4, 42.8], "PBEsol": [30.9, 37.0, 45.6], "LDA": [27.1, 35.3, 38.0], "HSE06": [30.3, 33.6, 39.5]}, "mean_optical_permittivity": {"r²SCAN+rVV10": 4.97, "r²SCAN": 4.94, "PBEsol": 5.42, "LDA": 5.43, "HSE06": 4.61}, "Hill_bulk_and_shear_moduli_GPa": {"r²SCAN+rVV10": [187, 53]}, "gap_eV": {"r²SCAN+rVV10": 4.42, "r²SCAN": 4.42, "PBEsol": 3.9, "LDA": 3.89, "HSE06": 5.58}, "lattice_constants_A": {"r²SCAN+rVV10": [5.135, 5.134, 5.164], "r²SCAN": [5.149, 5.148, 5.181], "PBEsol": [5.121, 5.119, 5.146], "LDA": [5.078, 5.074, 5.095], "HSE06": [5.134, 5.133, 5.162]}, "share_of_Hf_and_Zr_with_eight_bonds_of_those_that_vacancies_allow": {"r²SCAN+rVV10": 0.9, "r²SCAN": 0.76, "PBEsol": 0.86, "LDA": 0.9, "HSE06": 0.71}, "what_explains_them_in_r²SCAN+rVV10": {"volume_per_cation_site_A3": 34.03, "density_g_per_cm3": 6.377, "by_element": {"Tb": {"coordination": 7.8, "bond_A": 2.351, "bader_charge_e": 2.22, "mean_born_charge_e": 4.04, "shift_against_O_pm_per_MV_per_cm": 0.67}, "Zr": {"coordination": 6.7, "bond_A": 2.154, "bader_charge_e": 2.69, "mean_born_charge_e": 5.39, "shift_against_O_pm_per_MV_per_cm": 0.98}, "O": {"coordination": 3.5, "bond_A": 2.173, "bader_charge_e": -1.36, "mean_born_charge_e": -2.7}}, "largest_shear_stress_that_the_held_shape_leaves_GPa": 0.6, "anions'_mean_tetragonal_shift_along_a_b_c_A": [0.07, 0.09, 0.16], "vacancies'_and_guest_anions'_sites": [{"what": "anion vacancy", "bonded_sites": ["Zr", "Zr", "Zr", "Zr"], "nearest_dopant_A": 4.2, "nearest_vacancy_A": 6.3}, {"what": "anion vacancy", "bonded_sites": ["Zr", "Zr", "Zr", "Zr"], "nearest_dopant_A": 4.2, "nearest_vacancy_A": 6.3}], "effective_polar_frequency_per_cm": 239, "ions'_part_of_the_permittivity_33": {"linear": 23.8, "between fields of ±1 MV/cm": 23.9}}}, "monoclinic (P2₁/c)": {"mean_static_permittivity": {"r²SCAN+rVV10": 19.5, "r²SCAN": 20.0, "PBEsol": 20.4, "LDA": 19.1, "HSE06": 19.3}, "static_permittivity's_principal_values": {"r²SCAN+rVV10": [16.7, 20.1, 21.7], "r²SCAN": [17.2, 20.6, 22.2], "PBEsol": [17.5, 20.9, 22.8], "LDA": [16.4, 19.6, 21.4], "HSE06": [16.8, 19.7, 21.3]}, "mean_optical_permittivity": {"r²SCAN+rVV10": 4.74, "r²SCAN": 4.71, "PBEsol": 5.13, "LDA": 5.13, "HSE06": 4.38}, "Hill_bulk_and_shear_moduli_GPa": {"r²SCAN+rVV10": [179, 84]}, "gap_eV": {"r²SCAN+rVV10": 3.99, "r²SCAN": 4.03, "PBEsol": 3.54, "LDA": 3.5, "HSE06": 5.16}, "lattice_constants_A": {"r²SCAN+rVV10": [5.332, 5.181, 5.245], "r²SCAN": [5.358, 5.201, 5.249], "PBEsol": [5.327, 5.178, 5.23], "LDA": [5.276, 5.137, 5.195], "HSE06": [5.35, 5.197, 5.229]}, "what_explains_them_in_r²SCAN+rVV10": {"angles_deg": [90.0, 90.0, 98.8], "volume_per_cation_site_A3": 35.8, "density_g_per_cm3": 6.062, "by_element": {"Tb": {"coordination": 6.7, "bond_A": 2.301, "bader_charge_e": 2.2, "mean_born_charge_e": 3.99, "shift_against_O_pm_per_MV_per_cm": 0.57}, "Zr": {"coordination": 6.5, "bond_A": 2.136, "bader_charge_e": 2.67, "mean_born_charge_e": 5.24, "shift_against_O_pm_per_MV_per_cm": 0.6}, "O": {"coordination": 3.4, "bond_A": 2.15, "bader_charge_e": -1.35, "mean_born_charge_e": -2.62}}, "largest_shear_stress_that_the_held_shape_leaves_GPa": 0.5, "vacancies'_and_guest_anions'_sites": [{"what": "anion vacancy", "bonded_sites": ["Tb", "Zr", "Zr"], "nearest_dopant_A": 2.1, "nearest_vacancy_A": 5.5}, {"what": "anion vacancy", "bonded_sites": ["Zr", "Zr", "Zr"], "nearest_dopant_A": 3.6, "nearest_vacancy_A": 5.5}], "effective_polar_frequency_per_cm": 335, "ions'_part_of_the_permittivity_33": {"linear": 15.3, "between fields of ±1 MV/cm": 15.3}}}}, "changes": {"from": "ZrO2, stress-free", "the polar phase's mean static permittivity": {"r²SCAN+rVV10": 1.4, "r²SCAN": 0.9, "PBEsol": 0.9, "LDA": 4.9, "HSE06": 0.7, "methods_agree_on_the_sign": "yes"}, "the polar phase's e33, in C/m²": {"r²SCAN+rVV10": 0.55, "r²SCAN": 0.57, "PBEsol": 0.53, "LDA": 0.76, "HSE06": 0.61, "methods_agree_on_the_sign": "yes"}, "the polar phase's d33 with its plane clamped, in pm/V": {"r²SCAN+rVV10": 1.48, "r²SCAN": 1.48, "PBEsol": 1.45, "LDA": 2.15, "HSE06": 1.48, "methods_agree_on_the_sign": "yes"}, "the tetragonal phase's mean static permittivity": {"r²SCAN+rVV10": -12.9, "r²SCAN": -20.7, "PBEsol": -13.6, "LDA": -6.8, "HSE06": -17.8, "methods_agree_on_the_sign": "yes"}, "the monoclinic phase's mean static permittivity": {"r²SCAN+rVV10": -0.3, "r²SCAN": -0.1, "PBEsol": -0.2, "LDA": -0.4, "HSE06": 0.1, "methods_agree_on_the_sign": "too close to tell"}}, "r²SCAN+rVV10_structure_of_the_polar_phase": {"cell_A": [[10.58, 0.0, 0.0], [0.0, 10.213, 0.0], [0.0, 0.0, 10.322]], "fractional_positions": {"Tb": "0.9921 0.9949 0.9925; 0.7615 0.4906 0.7411; 0.4952 0.4888 0.4961; 0.5109 0.2536 0.2465", "Zr": "0.9808 0.9952 0.5002; 0.9956 0.7653 0.7433; 0.0127 0.7603 0.2473; 0.9855 0.4955 0.0010; 0.9897 0.4948 0.4949; 0.0161 0.2602 0.7488; 0.0171 0.2615 0.2483; 0.7607 0.9970 0.7497; 0.7664 0.9918 0.2491; 0.7339 0.7625 0.0022; 0.7301 0.7600 0.4983; 0.7664 0.4938 0.2465; 0.7383 0.2631 0.0002; 0.7554 0.2582 0.4812; 0.4857 0.9954 0.0033; 0.4704 0.9667 0.4955; 0.5170 0.7595 0.7596; 0.5151 0.7530 0.2478; 0.4821 0.4959 0.0043; 0.5131 0.2595 0.7686; 0.2652 0.9887 0.7523; 0.2637 0.9934 0.2570; 0.2440 0.7664 0.0167; 0.2265 0.7526 0.5072; 0.2747 0.4730 0.7400; 0.2637 0.4931 0.2546; 0.2338 0.2627 0.0078; 0.2364 0.2529 0.4983", "O": "0.8572 0.8573 0.8686; 0.8738 0.8583 0.6197; 0.8626 0.8611 0.3740; 0.8818 0.8546 0.1269; 0.9471 0.5969 0.8257; 0.8246 0.5958 0.5553; 0.9344 0.5950 0.3169; 0.8207 0.5958 0.0684; 0.8750 0.3508 0.8749; 0.8966 0.3567 0.6142; 0.8751 0.3639 0.3675; 0.8853 0.3620 0.1238; 0.9302 0.0912 0.8029; 0.8089 0.0912 0.5726; 0.9257 0.1036 0.3336; 0.8177 0.1032 0.0846; 0.6131 0.8992 0.8775; 0.6207 0.9089 0.6254; 0.6085 0.8816 0.3762; 0.6338 0.8978 0.1269; 0.6712 0.6635 0.8360; 0.5816 0.6604 0.5953; 0.6798 0.6557 0.3256; 0.5675 0.6622 0.0744; 0.6076 0.3971 0.8742; 0.6309 0.3344 0.6167; 0.6370 0.3904 0.3677; 0.6375 0.4009 0.1162; 0.6810 0.1606 0.8206; 0.6728 0.1370 0.3453; 0.5718 0.1612 0.0552; 0.3646 0.8629 0.8829; 0.3736 0.8476 0.6306; 0.3598 0.8463 0.3807; 0.3861 0.8626 0.1319; 0.4038 0.6042 0.8328; 0.3141 0.5927 0.5816; 0.4297 0.5914 0.3125; 0.3183 0.5997 0.0791; 0.3690 0.3543 0.8779; 0.3827 0.3470 0.6345; 0.3574 0.3568 0.3772; 0.3768 0.3685 0.1203; 0.4297 0.0902 0.8251; 0.3344 0.0936 0.5841; 0.4213 0.0807 0.3414; 0.3243 0.1011 0.0872; 0.1257 0.8488 0.8667; 0.1267 0.8966 0.6246; 0.1099 0.8928 0.3763; 0.1417 0.8924 0.1298; 0.0716 0.6520 0.5919; 0.1763 0.6547 0.3342; 0.0744 0.6606 0.0707; 0.1252 0.4005 0.8713; 0.1391 0.3871 0.6205; 0.1164 0.3909 0.3739; 0.1332 0.4017 0.1252; 0.1750 0.1451 0.8371; 0.0727 0.1541 0.5749; 0.1777 0.1548 0.3289; 0.0759 0.1693 0.0824"}}, "notes_on_the_results": {"doubts": ["Of two searches for the stress-free polar phase, before any neutral vacancy was added, the less distorted cell was kept, which lay 16% of the way to another phase or variant. The other, at 28%, was 18 meV per formula unit lower in r²SCAN+rVV10.", "In r²SCAN and HSE06 the tetragonal cell has distorted with the cell's own period, and only 71 to 76% of the Hf and Zr that could have eight bonds keep them. That can halve its permittivity."]}, "run_times": ["one phase's search with PET-MAD, and its r²SCAN+rVV10 relaxations in our DFT code, 6 runs (94 atoms): 1,004 to 6,040 s each on 8 vCPUs (AMD EPYC, Intel Xeon).", "r²SCAN+rVV10 relaxations and responses to fields and strains, for 3 phases, in our DFT code (94 atoms): 4,646 s on 16 vCPUs (AMD EPYC 9755).", "the phases relaxed again in r²SCAN, in our DFT code, with steps from PET-MAD (94 atoms): 351 s on 8 vCPUs (Intel Xeon).", "r²SCAN relaxations and responses to fields and strains, for 3 phases, in our DFT code (94 atoms): 1,749 s on 16 vCPUs (Intel Xeon 6975P-C).", "the phases relaxed again in PBEsol, in our DFT code, with steps from PET-MAD (94 atoms): 186 s on 8 vCPUs (Intel Xeon).", "PBEsol relaxations and responses to fields and strains, for 3 phases, in our DFT code (94 atoms): 1,554 s on 16 vCPUs (AMD EPYC 9755).", "the phases relaxed again in LDA, in our DFT code, with steps from PET-MAD (94 atoms): 615 s on 8 vCPUs (Intel Xeon).", "LDA relaxations and responses to fields and strains, for 3 phases, in our DFT code (94 atoms): 872 s on 16 vCPUs (AMD EPYC).", "HSE06 relaxations and responses to fields and strains, for 3 phases, in our DFT code (94 atoms): 373 s on one H100."]}